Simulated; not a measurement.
{"formula": "Rb2K3BaBr6", "space_group": "C2/m", "property": "Bader charges", "method": {"name": "r²SCAN+rVV10, with Bader's analysis of the density", "program": "our DFT code", "known_error": "In our tests on over 100 crystals, our DFT code's and VASP's mean charges of an element differed by 0.01 e in the median, and by about 0.3 e at most, in perchlorates, where our DFT code's match a calculation with all the electrons."}, "notes": ["Sites are numbered by element in the order of the structure's list, and are given only where an element's atoms differ by 0.05 e or more.", "A Bader charge is not an oxidation state: in a salt it's usually smaller, and in an alloy it also counts how the atoms share the space.", "Our own script averages the atoms' charges, and gives any maximum of the density on a bond between two like atoms of a non-metal or metalloid to those atoms.", "Electrons between the atoms, as in an electride, count as an atom's unless the density has a maximum there."], "values": {"mean_charges_e": {"Rb": 0.81, "K": 0.83, "Ba": 1.2, "Br": -0.88}, "charges_of_unlike_sites_e": {"Br1": -0.87, "Br2": -0.86, "Br3": -0.91}, "mean_basin_volumes_Å3": {"Rb": 29.6, "K": 22.3, "Ba": 34.9, "Br": 47.5}}, "structure": {"cell": {"a": 20.646, "b": 4.523, "c": 9.844, "beta": 103.94}, "sites": [["Rb", "4i", 0.3333, 0, 0.1639], ["K", "2a", 0, 0, 0], ["K", "4i", 0.3318, 0, 0.6679], ["Ba", "2c", 0, 0, 0.5], ["Br", "4i", 0.1643, 0, 0.5727], ["Br", "4i", 0.1639, 0, 0.0923], ["Br", "4i", 0.4963, 0, 0.7553]], "relaxed_in": "r²SCAN+rVV10", "starting_structure": "a calculated one from the Alexandria database"}, "ground_state": {"method": "r²SCAN+rVV10", "program": "our DFT code", "energy_above_hull_meV_per_atom": 59, "magnetic_order": "none"}, "notes_on_the_results": {"notes": ["The remaining notes are on the crystal's structure and ground state.", "The ground state's Fermi level lies about 0.7 eV above a gap of about 4.7 eV, with 1 electron between them for every 12 atoms."]}, "run_times": {"this_property": ["Our DFT code, r²SCAN+rVV10 single point with Bader charges (12 atoms, 225 k-points): 24 s on 16 vCPUs (Intel Xeon)."]}}